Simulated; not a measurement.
{"series": "Loss of py from Zr(py)Z4 as a neutral molecule, in the gas", "what_changes": "the ligand Z, which stays", "about": "These values are gathered from the members' own records, and the series may have further members that aren't given here. A pair of members is compared in the methods that have both. The methods disagree on it if two put it in opposite orders, each by more than any stated margin, and it's otherwise too close to tell if one is within that margin. Signs are counted likewise. A percentage is null where the mean size is within the margin. Agreement between methods doesn't show that they're right.", "quantities": [{"quantity": "the reaction's enthalpy at 298 K, in kJ/mol", "methods_and_checks": ["Single points, in Gaussian bases, on PBE0-D3(BJ) structures, with shared vibrational and spin–orbit terms. CCSD(T) is in a triple-zeta basis, with MP2's correction to quadruple zeta. A member may never have been made. The check that follows covers only the members that are marked as within it. On 25 measured binding enthalpies of neutral ligands (mostly CO on transition metals, and amines and ethers on group 13), ωB97M-V is off by a mean of 13 kJ/mol (12%), and misses the marks that were set beforehand."], "members": [{"member": "ZrF4(py) (Z = F)", "ωB97M-V": 102.0, "PBE0-D3(BJ)": 96.9, "r²SCAN-D4": 99.4, "ωB97M(2)": 104.0, "CCSD(T)": 106.6}, {"member": "ZrCl4(py) (Z = Cl)", "ωB97M-V": 95.2, "PBE0-D3(BJ)": 91.5, "r²SCAN-D4": 89.2, "ωB97M(2)": 97.7, "CCSD(T)": 97.6}, {"member": "Zr(NMe2)4(py) (Z = NMe2, dimethylamido)", "ωB97M-V": 60.5, "PBE0-D3(BJ)": 56.2, "r²SCAN-D4": 55.2, "ωB97M(2)": 60.5}, {"member": "Zr(OMe)4(py) (Z = OMe, methoxo)", "ωB97M-V": 62.0, "PBE0-D3(BJ)": 57.5, "r²SCAN-D4": 62.5, "ωB97M(2)": 62.6, "CCSD(T)": 64.5}], "agreement": {"margin": 4.0, "all methods": {"on_each_member's_sign": {"agree": 4, "disagree": 0}, "on_each_pair's_order": {"agree": 5, "disagree": 0, "too_close_to_tell": 1}}, "PBE0-D3(BJ) against ωB97M-V": {"on_each_member's_sign": {"agree": 4, "disagree": 0}, "on_each_pair's_order": {"agree": 5, "disagree": 0, "too_close_to_tell": 1}, "mean_difference": -4.4, "mean_absolute_difference_as_percent_of_the_mean_size": 5.5, "mean_absolute_difference_in_changes_between_members_as_percent_of_their_mean_size": 2.8}, "r²SCAN-D4 against ωB97M-V": {"on_each_member's_sign": {"agree": 4, "disagree": 0}, "on_each_pair's_order": {"agree": 5, "disagree": 0, "too_close_to_tell": 1}, "mean_difference": -3.35, "mean_absolute_difference_as_percent_of_the_mean_size": 4.5, "mean_absolute_difference_in_changes_between_members_as_percent_of_their_mean_size": 14.1}, "ωB97M(2) against ωB97M-V": {"on_each_member's_sign": {"agree": 4, "disagree": 0}, "on_each_pair's_order": {"agree": 5, "disagree": 0, "too_close_to_tell": 1}, "mean_difference": 1.28, "mean_absolute_difference_as_percent_of_the_mean_size": 1.6, "mean_absolute_difference_in_changes_between_members_as_percent_of_their_mean_size": 5.6}, "CCSD(T) against ωB97M-V": {"on_each_member's_sign": {"agree": 3, "disagree": 0}, "on_each_pair's_order": {"agree": 3, "disagree": 0}, "mean_difference": 3.17, "mean_absolute_difference_as_percent_of_the_mean_size": 3.7, "mean_absolute_difference_in_changes_between_members_as_percent_of_their_mean_size": 5.5}}}, {"quantity": "the length of the bond that breaks, in Å", "methods_and_checks": ["Relaxed in PBE0-D3(BJ), in the DFT code. On 33 measured gas-phase bond lengths, PBE0-D3(BJ) is off by a mean of 0.009 Å (0.5%), and passes the marks that were set beforehand."], "members": [{"member": "ZrF4(py) (Z = F)", "PBE0-D3(BJ)": 2.445}, {"member": "ZrCl4(py) (Z = Cl)", "PBE0-D3(BJ)": 2.453}, {"member": "Zr(NMe2)4(py) (Z = NMe2, dimethylamido)", "PBE0-D3(BJ)": 2.539}, {"member": "Zr(OMe)4(py) (Z = OMe, methoxo)", "PBE0-D3(BJ)": 2.492}]}]}